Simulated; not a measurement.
{"formula": "CePaN2Te", "space_group": "I4mm", "property": "magnetic ordering temperature, exchange couplings and magnons", "method": {"name": "r²SCAN linear response, with a classical Monte Carlo", "program": "The DFT code and UppASD 6.0.2", "known_error": "Our tests had too few crystals with such spins to give its error."}, "notes": ["These values belong to the calculated collinear order, which may well not be the real one, and another order would have others.", "The spins are turned slightly, with all the electrons free to relax, and the energy is mapped on E = −Σ J e·e over pairs of unit vectors, so a positive J favours parallel spins.", "The response is on a k-mesh of 162 points, with 112 empty bands and a smearing of 0.05 eV.", "The Curie–Weiss temperature is much rougher than an ordering temperature, and can have the wrong sign where couplings compete.", "With the same couplings, quantum spins S would have mean-field and Curie–Weiss temperatures (S + 1)/S times as large as these classical ones.", "The remaining notes are on the crystal's structure and ground state.", "Few compounds of Pa have been made, so a missing competing phase is likelier than usual.", "r²SCAN leaves the 4f electron of trivalent Ce at the Fermi level, which can make an insulator a metal. A partly filled 4f shell has several states in r²SCAN, and a calculation can end in one that is up to 0.1 eV per atom above the lowest.", "The ground state's two gaps alone don't show whether spin–orbit coupling has inverted the bands.", "Beside the open 4f shell of trivalent Ce, Eu or Yb, the gap in r²SCAN usually opens at the 4f levels, and was 4 to 8 times too narrow in our tests on five oxides.", "r²SCAN can choose the wrong magnetic order, or give one to a crystal that really has none."], "caution": "Some of these results are doubtful; see the notes after them.", "values": {"curie_temperature_K": null}, "structure": {"cell": {"a": 4.001, "c": 12.88}, "sites": [["Ce", "2a", 0, 0, 0], ["Pa", "2a", 0, 0, 0.3235], ["N", "4b", 0, 0.5, 0.3971], ["Te", "2a", 0, 0, 0.6619]], "relaxed_in": "r²SCAN", "starting_structure": "a calculated one from the Alexandria database"}, "ground_state": {"method": "r²SCAN", "program": "dft", "energy_above_hull_meV_per_atom": 0, "magnetic_order": "ferromagnetic", "kind_of_order_is_decided_in_this_method": false}, "notes_on_the_results": {"notes": ["Because of the f moments of Ce, none of the figures below is given as a value.", "In this calculation it is an insulator, with a gap of 0.17 eV. That is judged on a k-mesh, between whose points so narrow a gap may close. Its spins are Ce 1.00 μB, with what they induce around them. Spin–orbit coupling is left out, and the functional describes the f moments of Ce badly, so what follows may be far from the truth.", "The chief couplings in meV, each with the first atom's number of such neighbours: Ce–Ce +1.21 (2 at 4.00 Å), +0.13 (2 at 4.00 Å), +0.28 (4 at 5.66 Å), +0.13 (4 at 7.03 Å), −0.05 (4 at 7.03 Å), +0.01 (16 at 9.03 Å).", "All of one atom's couplings add up to: Ce +4.29 meV. The model fades them out between 7 and 14 Å, and each sum is of the faded ones, though the chief couplings are given whole. Pairs that the crystal's symmetry relates have different couplings in this order, which no Heisenberg model on a rigid lattice would give. One cause may be that the order strains the cell, so that the pairs' lengths differ from those listed by up to 0.03 Å. The couplings are therefore averaged for all but the magnons, and then add up to: Ce +4.29 meV.", "In the model this order is stable against every small turn, so no spiral, canting or other order lies lower.", "In a classical Monte Carlo (UppASD) it orders at 12 K, against 17 K in mean field. The Curie–Weiss temperature is +17 K for these classical spins.", "Magnons, by UppASD's linear spin-wave theory without anisotropy: their band is 17 meV wide, and the stiffness D of ħω = Dq² is 33 meV Å², the geometric mean of three principal values that run from 20 to 63. That is an exchange stiffness A of 0.13 pJ/m.", "In our tests this response put near neighbours' couplings up to about 4 meV too far in favour of the order that it started from. With couplings as weak as these, that can decide whether the order is stable, and raise its temperature and its magnons' energies and speeds.", "The remaining notes are on the crystal's structure and ground state.", "The magnetic order is undecided, since an order that lay near or below parallel spins in rougher runs has no final run on this structure.", "A distortion to a lower symmetry strains the crystal by up to 0.4% and shifts atoms by up to 0.01 Å, which is averaged out in the structure that is given."]}, "run_times": {"this_property": ["r²SCAN single point (10 atoms, 80 k-points, spin-polarised, light settings): 4.2 min on 4 vCPUs (Intel Xeon).", "r²SCAN single point with exchange couplings (10 atoms, 162 k-points, spin-polarised): 5.3 min on 16 vCPUs (Intel Xeon).", "UppASD, classical Heisenberg Monte Carlo temperature scan with the model's ground state and spin waves (2 spins and 110 couplings per cell, supercells of some thousands of spins): 21 s on 16 vCPUs (AMD EPYC).", "Together these used 1.8 vCPU-hours."]}}